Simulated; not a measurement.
{"formula": "Mg7Zr", "space_group": "I4/mmm", "property": "surface energy and work function", "of": {"face": "(1 0 3)", "termination": "half a plane of Mg, with Mg at 0.46 Å and Mg at 0.83 Å beneath it as cut"}, "method": {"name": "r²SCAN on a slab", "program": "dft", "known_error": "In our r²SCAN tests on four faces of Fe and Ni, work functions were 0.25 to 1.0 eV too low, and Fe's mean surface energy matched measurement; other magnets' are untested."}, "notes": ["The slab was started in the crystal's magnetic order, and no other was tried at the face.", "The surface stress is rough: in our test on one face of a metal, it went from 0.8 to 1.9 N/m with the mesh and the thickness.", "The moments are sizes, for each element's outermost atoms, however deep those lie. Each is within a sphere whose radius is about 0.4 of its atom's shortest bond, so a change in that bond at the face changes the value by that alone.", "The cut leaves half of one plane on each side, and a face that ends in a whole plane can have very different values.", "The cut breaks 36.1 Mg–Mg (3.08 to 3.23 Å) and 8.0 Mg–Zr (3.13 to 3.20 Å) bonds per nm², for the two new faces together.", "The slab is bare and stoichiometric. A learned potential (PET-OMat) chose its cut and starting positions, from which r²SCAN relaxed it. A reconstruction may have been missed, and no other thickness was tried."], "caution": "The crystal's structure or ground state is in some doubt; see the notes after the results.", "structure": {"cell": {"a": 4.528, "c": 17.384}, "sites": [["Mg", "2a", 0, 0, 0], ["Mg", "4e", 0, 0, 0.2562], ["Mg", "8g", 0, 0.5, 0.1239], ["Zr", "2b", 0, 0, 0.5]], "relaxed_in": "r²SCAN", "starting_structure": "a calculated one from the Alexandria database", "slab": {"atoms": 64, "thickness_A": 14.3, "surface_cell": {"a": 9.05, "b": 11.26, "gamma": 78.4}}}, "values": {"surface_energy_J_per_m2": 1.08, "work_function_eV": 3.61, "tensile_surface_stress_averaged_over_directions_N_per_m": 0.4, "outer_atoms_move_out_from_slab_middle_A": {"Mg": -0.19}, "moment_within_spheres_of_topmost_atoms_μB": {"Zr": 0.8}, "their_moment_within_spheres_in_the_crystal_μB": {"Zr": 0.42}}, "ground_state": {"method": "r²SCAN", "program": "dft", "energy_above_hull_meV_per_atom": 17, "magnetic_order": "antiferromagnetic"}, "notes_on_the_results": {"notes": ["Another cut of this face gives 1.09 J/m², as the mean of its two sides.", "The remaining notes are on the crystal's structure and ground state.", "Learned potentials relaxed some other structures of this formula and put them higher, and DFT didn't calculate them, so one may still be lower.", "Only some starts reach its moments, and DFT often gives such a metal moments that the real one lacks, so this one's may not be real."]}, "run_times": {"this_property": ["The learned potential PET-OMat, first guess at the structure, which DFT may not use (16 atoms): 30 s on 4 vCPUs (AMD EPYC).", "The learned potential PET-OMat, screening and relaxations of candidate slabs, 4 runs: from 51 s (at most 96 atoms, 1 face) to 2.7 min (at most 96 atoms, 12 faces) on 16 vCPUs, summing to 6.6 min.", "r²SCAN relaxation in a fixed cell, 5 runs (spin-polarised, cell with vacuum): from 1.8 min (32 atoms, 32 k-points, 3 steps) to 4.6 min (32 atoms, 32 k-points, 4 steps) on 16 vCPUs, summing to 17 min.", "r²SCAN single point, 10 runs (spin-polarised): from 57 s (16 atoms, 576 k-points) to 8.4 min (64 atoms, 36 k-points, cell with vacuum) on 16 vCPUs, summing to 32 min.", "Together these used 15 vCPU-hours.", "These runs were for 5 cuts of its faces together."]}}